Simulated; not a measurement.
{"formula": "K5GaO4", "space_group": "Pmmn", "property": "relaxed structure and formation energy", "method": {"name": "r²SCAN", "program": "dft", "known_error": "On oxides and halides in our tests, it missed measured formation enthalpies by 0.07 eV per atom and volumes by 1% on average. Its competing phases and elements may have used any of our builds. Put on one zero, their energies agreed within 0.13 meV per atom in nine of ten, but about one magnetic run in fifty ended in another state."}, "notes": ["A learned potential took the relaxation's first steps, and DFT finished it. No distortion of lower symmetry was looked for, except any that an order of spins or orbitals brings, so the crystal may be unstable against one.", "The hull is built from a list of measured and predicted phases of these elements, in the same method. Most of those were relaxed by a learned potential and then loosely by DFT, which in a few left the potential's cell as it was.", "A label such as K1 counts that element's sites, in the structure's order.", "The formation energy is relative to bcc K, α-Ga and O₂ molecules.", "The gap in r²SCAN is typically 20 to 30% too narrow, by our tests."], "values": {"formation_energy_eV_per_atom": -1.566, "energy_above_hull_meV_per_atom": 56, "cohesive_energy_eV_per_atom": 3.41, "band_gap_eV": 2.41, "gap_is_direct": true, "least_direct_gap_eV": 2.41, "density_g_per_cm3": 2.81, "volume_Å3_per_atom": 19.48, "magnetic_order": "none", "dimensions_of_bonding": 3, "is_polar": false, "nearest_neighbours_Å": {"Ga–O": 1.9, "K–O": 2.62}, "neighbours": {"K1": "4 O (2 at 2.67 and 2 at 2.75 Å) [KO₄ tetrahedron, angles 103 to 129°]", "K2": "4 O at 2.62 to 2.72 Å [KO₄, with angles of 71 to 134°]", "Ga": "4 O at 1.90 Å [GaO₄ tetrahedron, angles 107 to 114°]", "O1": "1 Ga at 1.90 Å and 5 K (2 at 2.62, 2 at 2.64 and 1 at 2.75 Å)", "O2": "1 Ga at 1.90 Å and 5 K (2 at 2.66, 1 at 2.67 and 2 at 2.72 Å)"}, "shortest_distances_of_other_pairs_Å": {"K–K": 3.1, "K–Ga": 3.26}, "lowest_mixture_of_other_formulas": [{"formula": "K3GaO3", "space_group": "C2/m", "share_of_atoms": 0.7, "formation_energy_eV_per_atom": -1.777, "structure_is_from": "the Materials Project"}, {"formula": "K2O", "space_group": "Fm-3m", "share_of_atoms": 0.3, "formation_energy_eV_per_atom": -1.167, "structure_is_from": "the Materials Project"}], "energy_above_that_mixture_meV_per_atom": 28}, "structure": {"origin_choice": 2, "cell": {"a": 7.704, "b": 8.143, "c": 6.21}, "sites": [["K", "2a", 0.25, 0.25, 0.1477], ["K", "8g", 0.0143, 0.5598, 0.2639], ["Ga", "2b", 0.25, 0.75, 0.7888], ["O", "4e", 0.25, 0.5542, 0.9559], ["O", "4f", 0.5433, 0.25, 0.377]], "relaxed_in": "r²SCAN", "before_relaxation": {"source": "a calculated one from the Alexandria database", "space_group": "Pmmn", "origin_choice": 2, "cell": {"a": 7.828, "b": 8.295, "c": 6.286}, "sites": [["K", "2a", 0.25, 0.25, 0.1531], ["K", "8g", 0.0122, 0.5594, 0.2626], ["Ga", "2b", 0.25, 0.75, 0.7903], ["O", "4e", 0.25, 0.5542, 0.9574], ["O", "4f", 0.5433, 0.25, 0.3763]]}}, "notes_on_the_results": {"notes": ["The crystal lies 56 meV per atom above another structure of this formula, one built by analogy with a form of Rb₅GaO₄, in space group Pbca. That structure has a formation energy of −1.622 eV per atom and 18.9 Å³ per atom, and is listed with 80 atoms in its primitive cell. On its own mesh of k-points, that structure's gap is 2.9 eV in r²SCAN.", "The relaxed crystal is itself among the listed phases, one from Alexandria.", "No moments survive from a start with parallel spins.", "The band gap is direct, at Γ."]}, "run_times": {"relaxation_and_ground_state": ["The learned potential PET-MAD, first guess at the structure, which DFT may not use (20 atoms): 11 s on 4 vCPUs (Intel Xeon).", "r²SCAN single point, 2 runs (20 atoms): 13 s (24 k-points, spin-polarised) and 22 s (96 k-points) on 4 vCPUs.", "r²SCAN relaxation (20 atoms, 24 k-points, 5 steps): 26 s on 4 vCPUs (Intel Xeon Platinum 8488C).", "r²SCAN single point with band energies, 2 runs (20 atoms, 24 k-points): 14 s (bands at 4 k-points) and 34 s (bands at 55 k-points) on 4 vCPUs (Intel Xeon 6975P-C).", "Together these used 8.0 vCPU-minutes."]}}